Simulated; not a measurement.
{"formula": "SrCl2", "space_group": "Fm-3m", "property": "permittivity and refractive index", "units": {}, "notes": ["The starting structure is a measured one from the Crystallography Open Database, with 3 atoms in the primitive cell.", "A method without structure_from relaxed the crystal itself. Its time sums all of its runs on this crystal, with any search of magnetic orders. A method with structure_from starts from that ground state, whose runs its time leaves out, and so does one with relaxed_again_from, which then relaxes the crystal by its own method. Runs on elements and free atoms, which many crystals share, are mostly left out too. Machines differ, so like runs' times can differ severalfold. K-points are counted before symmetry."], "calculated": {"the local density approximation": [{"method": "LDA", "program": "our DFT code", "structure_from": "LDA", "calculation": "the dielectric response", "qualified_as": {"refractive index": "of the electrons alone, at long wavelengths", "birefringence": "of the electrons alone, at long wavelengths; in size"}, "values": {"static permittivity": 7.24, "electronic permittivity": 3.13, "refractive index": 1.77, "birefringence": 0.0}, "vCPU_hours": 0.0078, "longest_run": "Our DFT code, LDA DFPT Γ-point phonons, permittivity and Born charges with their ground state (3 atoms, 5×5×5 k-mesh, 6×6×6 k-mesh for the field's response in a reduced basis): 7 s on 4 vCPUs (AMD EPYC)"}], "GGAs": [{"method": "BLYP", "program": "our DFT code", "structure_from": "BLYP", "calculation": "the dielectric response", "qualified_as": {"refractive index": "of the electrons alone, at long wavelengths", "birefringence": "of the electrons alone, at long wavelengths; in size"}, "values": {"static permittivity": 9.09, "electronic permittivity": 2.79, "refractive index": 1.67, "birefringence": 0.0}, "vCPU_hours": 0.0056, "longest_run": "Our DFT code, BLYP DFPT Γ-point phonons, permittivity and Born charges with their ground state (3 atoms, 5×5×5 k-mesh): 5 s on 4 vCPUs (AMD EPYC)"}, {"method": "PBE", "program": "our DFT code", "structure_from": "PBE", "calculation": "the dielectric response", "qualified_as": {"refractive index": "of the electrons alone, at long wavelengths", "birefringence": "of the electrons alone, at long wavelengths; in size"}, "values": {"static permittivity": 8.55, "electronic permittivity": 2.88, "refractive index": 1.7, "birefringence": 0.0}, "vCPU_hours": 0.011, "longest_run": "Our DFT code, PBE DFPT Γ-point phonons, permittivity and Born charges with their ground state (3 atoms, 5×5×5 k-mesh, 6×6×6 k-mesh for the field's response in a reduced basis): 10 s on 4 vCPUs (Intel Xeon)"}, {"method": "PBEsol", "program": "our DFT code", "structure_from": "PBEsol", "calculation": "the dielectric response", "qualified_as": {"refractive index": "of the electrons alone, at long wavelengths", "birefringence": "of the electrons alone, at long wavelengths; in size"}, "values": {"static permittivity": 7.8, "electronic permittivity": 3.02, "refractive index": 1.74, "birefringence": 0.0}, "vCPU_hours": 0.01, "longest_run": "Our DFT code, PBEsol DFPT Γ-point phonons, permittivity and Born charges with their ground state (3 atoms, 5×5×5 k-mesh, 6×6×6 k-mesh for the field's response in a reduced basis): 9 s on 4 vCPUs (Intel Xeon)"}, {"method": "PBEsol", "program": "our DFT code", "structure_from": "r²SCAN+rVV10", "calculation": "the electrons' response", "qualified_as": {"electronic permittivity": "on the structure from r²SCAN+rVV10", "refractive index": "on the structure from r²SCAN+rVV10, of the electrons alone, at long wavelengths", "birefringence": "on the structure from r²SCAN+rVV10, of the electrons alone, at long wavelengths; in size"}, "values": {"electronic permittivity": 2.99, "refractive index": 1.73, "birefringence": 0.0}, "vCPU_hours": 0.021, "longest_run": "Our DFT code, PBEsol DFPT permittivity and Born charges with their ground state (3 atoms, 5×5×5 k-mesh, 6×6×6 k-mesh for the field's response in a reduced basis): 16 s on 4 vCPUs (Intel Xeon)"}, {"method": "revPBE", "program": "our DFT code", "structure_from": "revPBE", "calculation": "the dielectric response", "qualified_as": {"refractive index": "of the electrons alone, at long wavelengths", "birefringence": "of the electrons alone, at long wavelengths; in size"}, "values": {"static permittivity": 9.78, "electronic permittivity": 2.78, "refractive index": 1.67, "birefringence": 0.0}, "vCPU_hours": 0.0067, "longest_run": "Our DFT code, revPBE DFPT Γ-point phonons, permittivity and Born charges with their ground state (3 atoms, 5×5×5 k-mesh): 6 s on 4 vCPUs (Intel Xeon)"}, {"method": "RPBE", "program": "our DFT code", "structure_from": "RPBE", "calculation": "the dielectric response", "qualified_as": {"refractive index": "of the electrons alone, at long wavelengths", "birefringence": "of the electrons alone, at long wavelengths; in size"}, "values": {"static permittivity": 10.2, "electronic permittivity": 2.75, "refractive index": 1.66, "birefringence": 0.0}, "vCPU_hours": 0.0056, "longest_run": "Our DFT code, RPBE DFPT Γ-point phonons, permittivity and Born charges with their ground state (3 atoms, 5×5×5 k-mesh): 5 s on 4 vCPUs (AMD EPYC)"}], "GGAs with dispersion forces": [{"method": "PBE+D3", "program": "our DFT code", "structure_from": "PBE+D3", "calculation": "the dielectric response", "qualified_as": {"refractive index": "of the electrons alone, at long wavelengths", "birefringence": "of the electrons alone, at long wavelengths; in size"}, "values": {"static permittivity": 7.77, "electronic permittivity": 2.93, "refractive index": 1.71, "birefringence": 0.0}, "vCPU_hours": 0.012, "longest_run": "Our DFT code, PBE+D3 DFPT Γ-point phonons, permittivity and Born charges with their ground state (3 atoms, 5×5×5 k-mesh, 6×6×6 k-mesh for the field's response in a reduced basis): 11 s on 4 vCPUs (Intel Xeon)"}, {"method": "revPBE+D3", "program": "our DFT code", "structure_from": "revPBE+D3", "calculation": "the dielectric response", "qualified_as": {"refractive index": "of the electrons alone, at long wavelengths", "birefringence": "of the electrons alone, at long wavelengths; in size"}, "values": {"static permittivity": 7.88, "electronic permittivity": 2.87, "refractive index": 1.7, "birefringence": 0.0}, "vCPU_hours": 0.0056, "longest_run": "Our DFT code, revPBE+D3 DFPT Γ-point phonons, permittivity and Born charges with their ground state (3 atoms, 5×5×5 k-mesh): 5 s on 4 vCPUs (Intel Xeon)"}], "meta-GGAs": [{"method": "r²SCAN", "program": "our DFT code", "structure_from": "r²SCAN+rVV10", "calculation": "the dielectric response", "qualified_as": {"refractive index": "of the electrons alone, at long wavelengths", "birefringence": "of the electrons alone, at long wavelengths; in size"}, "values": {"electronic permittivity": 2.79, "refractive index": 1.67, "birefringence": 0.0}, "vCPU_hours": 0.033, "longest_run": "Our DFT code, r²SCAN+rVV10 finite-difference Γ-point phonons with their ground state (3 atoms, 5×5×5 k-mesh): 27 s on 4 vCPUs (Intel Xeon)", "time_is_shared_with": ["r²SCAN+rVV10"]}, {"method": "r²SCAN", "program": "our DFT code", "structure_from": "r²SCAN", "calculation": "the dielectric response", "qualified_as": {"refractive index": "of the electrons alone, at long wavelengths", "birefringence": "of the electrons alone, at long wavelengths; in size"}, "values": {"static permittivity": 7.33, "electronic permittivity": 2.77, "refractive index": 1.66, "birefringence": 0.0}, "vCPU_hours": 0.014, "longest_run": "Our DFT code, r²SCAN DFPT Γ-point phonons, permittivity and Born charges with their ground state (3 atoms, 5×5×5 k-mesh): 13 s on 4 vCPUs (Intel Xeon)"}, {"method": "r²SCAN", "program": "our DFT code", "structure_from": "r²SCAN+D4", "calculation": "the dielectric response", "qualified_as": {"refractive index": "of the electrons alone, at long wavelengths", "birefringence": "of the electrons alone, at long wavelengths; in size"}, "values": {"electronic permittivity": 2.78, "refractive index": 1.67, "birefringence": 0.0}, "vCPU_hours": 0.014, "longest_run": "Our DFT code, r²SCAN DFPT permittivity and Born charges with their ground state (3 atoms, 5×5×5 k-mesh): 8 s on 4 vCPUs (Intel Xeon)", "time_is_shared_with": ["r²SCAN+D4"]}, {"method": "r²SCAN+D3", "program": "our DFT code", "structure_from": "r²SCAN+D3", "calculation": "the dielectric response", "qualified_as": {"refractive index": "of the electrons alone, at long wavelengths", "birefringence": "of the electrons alone, at long wavelengths; in size"}, "values": {"static permittivity": 7.04, "electronic permittivity": 2.79, "refractive index": 1.67, "birefringence": 0.0}, "vCPU_hours": 0.01, "longest_run": "Our DFT code, r²SCAN+D3 DFPT Γ-point phonons, permittivity and Born charges with their ground state (3 atoms, 5×5×5 k-mesh): 9 s on 4 vCPUs (Intel Xeon)"}, {"method": "r²SCAN+D4", "program": "our DFT code", "structure_from": "r²SCAN+D4", "calculation": "the dielectric response", "values": {"static permittivity": 7.14}, "vCPU_hours": 0.014, "longest_run": "Our DFT code, r²SCAN DFPT permittivity and Born charges with their ground state (3 atoms, 5×5×5 k-mesh): 8 s on 4 vCPUs (Intel Xeon)", "time_is_shared_with": ["r²SCAN"]}, {"method": "r²SCAN+rVV10", "program": "our DFT code", "structure_from": "r²SCAN+rVV10", "calculation": "the dielectric response", "values": {"static permittivity": 6.96}, "vCPU_hours": 0.033, "longest_run": "Our DFT code, r²SCAN+rVV10 finite-difference Γ-point phonons with their ground state (3 atoms, 5×5×5 k-mesh): 27 s on 4 vCPUs (Intel Xeon)", "time_is_shared_with": ["r²SCAN"]}, {"method": "r²SCAN+rVV10", "program": "VASP 6.6.1", "structure_from": "r²SCAN+rVV10", "calculation": "the dielectric response", "qualified_as": {"refractive index": "of the electrons alone, at long wavelengths", "birefringence": "of the electrons alone, at long wavelengths; in size"}, "notes": ["VASP calculated the response to a field from finite fields, and the vibrations at Γ from displacements in r²SCAN+rVV10, for the crystal as our DFT code relaxed it."], "values": {"static permittivity": 7.0, "electronic permittivity": 2.81, "refractive index": 1.68, "birefringence": 0.0}}, {"method": "r²SCAN+rVV10 with independent particles and r²SCAN+rVV10's gap", "program": "our DFT code", "structure_from": "r²SCAN+rVV10", "calculation": "an absorption spectrum", "values": {"electronic permittivity": 3.03}, "vCPU_hours": 0.024, "longest_run": "Our DFT code, r²SCAN+rVV10 single point with independent-particle optics (3 atoms, 6×6×6 k-mesh, 1 k-point for the optics, 16 empty bands): 15 s on 4 vCPUs (Intel Xeon)", "time_is_shared_with": ["r²SCAN+rVV10 with independent particles and r²SCAN+rVV10's gap, at 589 nm", "r²SCAN+rVV10 with independent particles and r²SCAN+rVV10's gap, at long wavelengths"]}, {"method": "r²SCAN+rVV10 with independent particles and r²SCAN+rVV10's gap, at 589 nm", "program": "our DFT code", "structure_from": "r²SCAN+rVV10", "calculation": "an absorption spectrum", "qualified_as": {"birefringence": "in size"}, "values": {"refractive index": 1.77, "birefringence": 0.0}, "vCPU_hours": 0.024, "longest_run": "Our DFT code, r²SCAN+rVV10 single point with independent-particle optics (3 atoms, 6×6×6 k-mesh, 1 k-point for the optics, 16 empty bands): 15 s on 4 vCPUs (Intel Xeon)", "time_is_shared_with": ["r²SCAN+rVV10 with independent particles and r²SCAN+rVV10's gap", "r²SCAN+rVV10 with independent particles and r²SCAN+rVV10's gap, at long wavelengths"]}, {"method": "r²SCAN+rVV10 with independent particles and r²SCAN+rVV10's gap, at long wavelengths", "program": "our DFT code", "structure_from": "r²SCAN+rVV10", "calculation": "an absorption spectrum", "qualified_as": {"birefringence": "in size"}, "values": {"refractive index": 1.74, "birefringence": 0.0}, "vCPU_hours": 0.024, "longest_run": "Our DFT code, r²SCAN+rVV10 single point with independent-particle optics (3 atoms, 6×6×6 k-mesh, 1 k-point for the optics, 16 empty bands): 15 s on 4 vCPUs (Intel Xeon)", "time_is_shared_with": ["r²SCAN+rVV10 with independent particles and r²SCAN+rVV10's gap", "r²SCAN+rVV10 with independent particles and r²SCAN+rVV10's gap, at 589 nm"]}], "hybrid functionals": [{"method": "B3LYP", "program": "our DFT code", "structure_from": "B3LYP", "calculation": "the dielectric response", "qualified_as": {"refractive index": "of the electrons alone, at long wavelengths", "birefringence": "of the electrons alone, at long wavelengths; in size"}, "values": {"static permittivity": 8.18, "electronic permittivity": 2.66, "refractive index": 1.63, "birefringence": 0.0}, "vCPU_hours": 0.16, "longest_run": "Our DFT code, B3LYP DFPT Γ-point phonons with their ground state (3 atoms, 5×5×5 k-mesh): 26 s on 16 vCPUs (Intel Xeon)"}, {"method": "HSE06", "program": "our DFT code", "structure_from": "HSE06", "calculation": "the dielectric response", "qualified_as": {"refractive index": "of the electrons alone, at long wavelengths", "birefringence": "of the electrons alone, at long wavelengths; in size"}, "values": {"static permittivity": 7.85, "electronic permittivity": 2.72, "refractive index": 1.65, "birefringence": 0.0}, "vCPU_hours": 0.32, "longest_run": "Our DFT code, HSE06 DFPT permittivity and Born charges with their ground state (3 atoms, 3×3×3 k-mesh, 4×4×4 k-mesh for the field's response in a reduced basis, 3×3×3 k-mesh for the exact exchange in that response): 41 s on 16 vCPUs (Intel Xeon)"}, {"method": "HSE06", "program": "our DFT code", "structure_from": "r²SCAN+rVV10", "calculation": "the electrons' response", "qualified_as": {"electronic permittivity": "on the structure from r²SCAN+rVV10", "refractive index": "on the structure from r²SCAN+rVV10, of the electrons alone, at long wavelengths", "birefringence": "on the structure from r²SCAN+rVV10, of the electrons alone, at long wavelengths; in size"}, "values": {"electronic permittivity": 2.76, "refractive index": 1.66, "birefringence": 0.0}, "vCPU_hours": 0.38, "longest_run": "Our DFT code, HSE06 DFPT permittivity and Born charges with their ground state (3 atoms, 3×3×3 k-mesh, 4×4×4 k-mesh for the field's response in a reduced basis, 3×3×3 k-mesh for the exact exchange in that response): 84 s on 16 vCPUs (Intel Xeon)"}, {"method": "HSE06+D3", "program": "our DFT code", "structure_from": "HSE06+D3", "calculation": "the dielectric response", "qualified_as": {"refractive index": "of the electrons alone, at long wavelengths", "birefringence": "of the electrons alone, at long wavelengths; in size"}, "values": {"static permittivity": 7.02, "electronic permittivity": 2.78, "refractive index": 1.67, "birefringence": 0.0}, "vCPU_hours": 0.68, "longest_run": "Our DFT code, HSE06+D3 DFPT Γ-point phonons with their ground state (3 atoms, 5×5×5 k-mesh): 80 s on 16 vCPUs (Intel Xeon)"}, {"method": "HSEsol", "program": "our DFT code", "structure_from": "HSEsol", "calculation": "the dielectric response", "qualified_as": {"refractive index": "of the electrons alone, at long wavelengths", "birefringence": "of the electrons alone, at long wavelengths; in size"}, "values": {"static permittivity": 7.31, "electronic permittivity": 2.81, "refractive index": 1.68, "birefringence": 0.0}, "vCPU_hours": 0.54, "longest_run": "Our DFT code, HSEsol DFPT Γ-point phonons with their ground state (3 atoms, 5×5×5 k-mesh): 83 s on 16 vCPUs (Intel Xeon)"}, {"method": "PBE0", "program": "our DFT code", "structure_from": "PBE0", "calculation": "the dielectric response", "qualified_as": {"refractive index": "of the electrons alone, at long wavelengths", "birefringence": "of the electrons alone, at long wavelengths; in size"}, "values": {"static permittivity": 7.73, "electronic permittivity": 2.7, "refractive index": 1.64, "birefringence": 0.0}, "vCPU_hours": 0.52, "longest_run": "Our DFT code, PBE0 DFPT Γ-point phonons with their ground state (3 atoms, 5×5×5 k-mesh): 1.7 min on 16 vCPUs (Intel Xeon)"}, {"method": "r²SCAN+rVV10 with independent particles and HSE06's gap", "program": "our DFT code", "structure_from": "r²SCAN+rVV10", "calculation": "an absorption spectrum", "values": {"electronic permittivity": 2.87}, "vCPU_hours": 0.052, "longest_run": "Our DFT code, r²SCAN+rVV10 single point with independent-particle optics (3 atoms, 6×6×6 k-mesh, 1 k-point for the optics, 16 empty bands): 15 s on 4 vCPUs (Intel Xeon)", "time_is_shared_with": ["r²SCAN+rVV10 with independent particles and HSE06's gap, at 589 nm", "r²SCAN+rVV10 with independent particles and HSE06's gap, at long wavelengths"]}, {"method": "r²SCAN+rVV10 with independent particles and HSE06's gap, at 589 nm", "program": "our DFT code", "structure_from": "r²SCAN+rVV10", "calculation": "an absorption spectrum", "qualified_as": {"birefringence": "in size"}, "values": {"refractive index": 1.71, "birefringence": 0.0}, "vCPU_hours": 0.052, "longest_run": "Our DFT code, r²SCAN+rVV10 single point with independent-particle optics (3 atoms, 6×6×6 k-mesh, 1 k-point for the optics, 16 empty bands): 15 s on 4 vCPUs (Intel Xeon)", "time_is_shared_with": ["r²SCAN+rVV10 with independent particles and HSE06's gap", "r²SCAN+rVV10 with independent particles and HSE06's gap, at long wavelengths"]}, {"method": "r²SCAN+rVV10 with independent particles and HSE06's gap, at long wavelengths", "program": "our DFT code", "structure_from": "r²SCAN+rVV10", "calculation": "an absorption spectrum", "qualified_as": {"birefringence": "in size"}, "values": {"refractive index": 1.69, "birefringence": 0.0}, "vCPU_hours": 0.052, "longest_run": "Our DFT code, r²SCAN+rVV10 single point with independent-particle optics (3 atoms, 6×6×6 k-mesh, 1 k-point for the optics, 16 empty bands): 15 s on 4 vCPUs (Intel Xeon)", "time_is_shared_with": ["r²SCAN+rVV10 with independent particles and HSE06's gap", "r²SCAN+rVV10 with independent particles and HSE06's gap, at 589 nm"]}, {"method": "r²SCAN0", "program": "our DFT code", "structure_from": "r²SCAN0", "calculation": "the dielectric response", "qualified_as": {"refractive index": "of the electrons alone, at long wavelengths", "birefringence": "of the electrons alone, at long wavelengths; in size"}, "values": {"static permittivity": 7.01, "electronic permittivity": 2.65, "refractive index": 1.63, "birefringence": 0.0}, "vCPU_hours": 0.92, "longest_run": "Our DFT code, r²SCAN0 DFPT Γ-point phonons with their ground state (3 atoms, 5×5×5 k-mesh): 3.1 min on 16 vCPUs (Intel Xeon)"}, {"method": "r²SCANh", "program": "our DFT code", "structure_from": "r²SCANh", "calculation": "the dielectric response", "qualified_as": {"refractive index": "of the electrons alone, at long wavelengths", "birefringence": "of the electrons alone, at long wavelengths; in size"}, "values": {"static permittivity": 7.22, "electronic permittivity": 2.7, "refractive index": 1.64, "birefringence": 0.0}, "vCPU_hours": 0.57, "longest_run": "Our DFT code, r²SCANh DFPT Γ-point phonons with their ground state (3 atoms, 5×5×5 k-mesh): 1.9 min on 16 vCPUs (Intel Xeon)"}], "GW and the Bethe–Salpeter equation": [{"method": "r²SCAN+rVV10 with independent particles and G₀W₀'s gap", "program": "our DFT code", "structure_from": "r²SCAN+rVV10", "calculation": "an absorption spectrum", "values": {"electronic permittivity": 2.64}, "vCPU_hours": 0.35, "longest_run": "Our DFT code, G₀W₀@r²SCAN quasiparticle energies with their ground state (3 atoms, 2×2×2 k-mesh, 1,536 bands, 400 eV screening cutoff): 3.0 min on 4 vCPUs (AMD EPYC)", "time_is_shared_with": ["r²SCAN+rVV10 with independent particles and G₀W₀'s gap, at 589 nm", "r²SCAN+rVV10 with independent particles and G₀W₀'s gap, at long wavelengths"]}, {"method": "r²SCAN+rVV10 with independent particles and G₀W₀'s gap, at 589 nm", "program": "our DFT code", "structure_from": "r²SCAN+rVV10", "calculation": "an absorption spectrum", "qualified_as": {"birefringence": "in size"}, "notes": ["A shift to G₀W₀'s gap, with no excitons to draw the absorption back down, tends to make the index and its dispersion too low, most where the gap is wide."], "values": {"refractive index": 1.64, "birefringence": 0.0}, "vCPU_hours": 0.35, "longest_run": "Our DFT code, G₀W₀@r²SCAN quasiparticle energies with their ground state (3 atoms, 2×2×2 k-mesh, 1,536 bands, 400 eV screening cutoff): 3.0 min on 4 vCPUs (AMD EPYC)", "time_is_shared_with": ["r²SCAN+rVV10 with independent particles and G₀W₀'s gap", "r²SCAN+rVV10 with independent particles and G₀W₀'s gap, at long wavelengths"]}, {"method": "r²SCAN+rVV10 with independent particles and G₀W₀'s gap, at long wavelengths", "program": "our DFT code", "structure_from": "r²SCAN+rVV10", "calculation": "an absorption spectrum", "qualified_as": {"birefringence": "in size"}, "notes": ["A shift to G₀W₀'s gap, with no excitons to draw the absorption back down, tends to make the index and its dispersion too low, most where the gap is wide."], "values": {"refractive index": 1.62, "birefringence": 0.0}, "vCPU_hours": 0.35, "longest_run": "Our DFT code, G₀W₀@r²SCAN quasiparticle energies with their ground state (3 atoms, 2×2×2 k-mesh, 1,536 bands, 400 eV screening cutoff): 3.0 min on 4 vCPUs (AMD EPYC)", "time_is_shared_with": ["r²SCAN+rVV10 with independent particles and G₀W₀'s gap", "r²SCAN+rVV10 with independent particles and G₀W₀'s gap, at 589 nm"]}]}}